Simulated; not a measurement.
{"series": "Ions by the loss of X from RuClX2, in the gas", "what_changes": "the ligand X", "about": "These values are gathered from the members' own records, and the series may have further members that aren't given here. A pair of members is compared in the methods that have both. The methods disagree on it if two put it in opposite orders, each by more than any stated margin, and it's otherwise too close to tell if one is within that margin. Signs are counted likewise. A percentage is null where the mean size is within the margin. Agreement between methods doesn't show that they're right.", "quantities": [{"quantity": "the threshold at 0 K of dissociative attachment, with the electron on what is lost, in eV", "methods_and_checks": ["A threshold is the least energy that an electron has to bring for the parts at rest, with no barrier or resonance calculated, and a negative one means that the step gives out energy. Single points in PySCF, in a triple-zeta basis with diffuse functions (quadruple zeta for CCSD(T)), on ωB97X-D3(BJ) structures, with a shared spin–orbit shift and, unless the value is vertical, zero-point energy. A member may never have been made. Each ion has the lowest form that any start reached. Other isomers weren't searched for, and may lie lower. Thresholds of attachment aren't checked against measurements."], "members": [{"member": "e⁻ + RuH2Cl → RuHCl + H⁻ (X = H)", "note": "The methods disagree on the spin of RuHCl: the triplet is lower in ωB97M-V, by up to 0.05 eV. The relaxed RuHCl is taken as the quintet in every method. One start of RuH2Cl rearranged or fell apart, and ended 0.3 eV lower in the search's def2-SVP. The values are for the intact form.", "ωB97M-V": 1.8, "PBE0-D3(BJ)": 1.82, "r²SCAN-D4": 1.9, "B2GP-PLYP-D3(BJ)": 1.99, "CCSD(T)": 1.77}, {"member": "e⁻ + RuF2Cl → RuFCl + F⁻ (X = F)", "ωB97M-V": 0.02, "PBE0-D3(BJ)": 0.14, "r²SCAN-D4": 0.41, "B2GP-PLYP-D3(BJ)": -0.02, "CCSD(T)": -0.02}, {"member": "e⁻ + RuClBr2 → RuClBr + Br⁻ (X = Br)", "ωB97M-V": -1.48, "PBE0-D3(BJ)": -1.25, "r²SCAN-D4": -0.96, "B2GP-PLYP-D3(BJ)": -1.18, "CCSD(T)": -1.35}], "agreement": {"margin": 0.05, "all methods": {"on_each_member's_sign": {"agree": 2, "disagree": 0, "too_close_to_tell": 1}, "on_each_pair's_order": {"agree": 3, "disagree": 0}}, "PBE0-D3(BJ) against ωB97M-V": {"on_each_member's_sign": {"agree": 2, "disagree": 0, "too_close_to_tell": 1}, "on_each_pair's_order": {"agree": 3, "disagree": 0}, "mean_difference": 0.123, "mean_absolute_difference_as_percent_of_the_mean_size": 11.2, "mean_absolute_difference_in_changes_between_members_as_percent_of_their_mean_size": 6.4}, "r²SCAN-D4 against ωB97M-V": {"on_each_member's_sign": {"agree": 2, "disagree": 0, "too_close_to_tell": 1}, "on_each_pair's_order": {"agree": 3, "disagree": 0}, "mean_difference": 0.337, "mean_absolute_difference_as_percent_of_the_mean_size": 30.6, "mean_absolute_difference_in_changes_between_members_as_percent_of_their_mean_size": 12.8}, "B2GP-PLYP-D3(BJ) against ωB97M-V": {"on_each_member's_sign": {"agree": 2, "disagree": 0, "too_close_to_tell": 1}, "on_each_pair's_order": {"agree": 3, "disagree": 0}, "mean_difference": 0.15, "mean_absolute_difference_as_percent_of_the_mean_size": 16.1, "mean_absolute_difference_in_changes_between_members_as_percent_of_their_mean_size": 10.4}, "CCSD(T) against ωB97M-V": {"on_each_member's_sign": {"agree": 2, "disagree": 0, "too_close_to_tell": 1}, "on_each_pair's_order": {"agree": 3, "disagree": 0}, "mean_difference": 0.02, "mean_absolute_difference_as_percent_of_the_mean_size": 6.1, "mean_absolute_difference_in_changes_between_members_as_percent_of_their_mean_size": 5.2}}}, {"quantity": "the threshold at 0 K of dissociative ionisation, in eV", "methods_and_checks": ["A threshold is the least energy that an electron has to bring for the parts at rest, with no barrier or resonance calculated, and a negative one means that the step gives out energy. Single points in PySCF, in a triple-zeta basis with diffuse functions (quadruple zeta for CCSD(T)), on ωB97X-D3(BJ) structures, with a shared spin–orbit shift and, unless the value is vertical, zero-point energy. A member may never have been made. Each ion has the lowest form that any start reached. Other isomers weren't searched for, and may lie lower. The check that follows covers only the members that are marked as within it. On 16 measured thresholds of dissociative ionisation (of halomethanes, three hydrides and three carbonyls), ωB97M-V is off by a mean of 0.25 eV (2.1%), which passes the limit of 3% that was set beforehand, as do its trends."], "members": [{"member": "e⁻ + RuH2Cl → RuHCl⁺ + H + 2 e⁻ (X = H)", "note": "One start of RuH2Cl rearranged or fell apart, and ended 0.3 eV lower in the search's def2-SVP. The values are for the intact form.", "ωB97M-V": 11.04, "PBE0-D3(BJ)": 10.84, "r²SCAN-D4": 10.94, "B2GP-PLYP-D3(BJ)": 10.93, "CCSD(T)": 10.99}, {"member": "e⁻ + RuF2Cl → RuFCl⁺ + F + 2 e⁻ (X = F)", "ωB97M-V": 13.46, "PBE0-D3(BJ)": 13.38, "r²SCAN-D4": 13.49, "B2GP-PLYP-D3(BJ)": 13.39, "CCSD(T)": 13.48}, {"member": "e⁻ + RuClBr2 → RuClBr⁺ + Br + 2 e⁻ (X = Br)", "ωB97M-V": 11.34, "PBE0-D3(BJ)": 11.46, "r²SCAN-D4": 11.59, "B2GP-PLYP-D3(BJ)": 11.47, "CCSD(T)": 11.47}], "agreement": {"margin": 0.05, "all methods": {"on_each_member's_sign": {"agree": 3, "disagree": 0}, "on_each_pair's_order": {"agree": 3, "disagree": 0}}, "PBE0-D3(BJ) against ωB97M-V": {"on_each_member's_sign": {"agree": 3, "disagree": 0}, "on_each_pair's_order": {"agree": 3, "disagree": 0}, "mean_difference": -0.0533, "mean_absolute_difference_as_percent_of_the_mean_size": 1.1, "mean_absolute_difference_in_changes_between_members_as_percent_of_their_mean_size": 13.2}, "r²SCAN-D4 against ωB97M-V": {"on_each_member's_sign": {"agree": 3, "disagree": 0}, "on_each_pair's_order": {"agree": 3, "disagree": 0}, "mean_difference": 0.06, "mean_absolute_difference_as_percent_of_the_mean_size": 1.1, "mean_absolute_difference_in_changes_between_members_as_percent_of_their_mean_size": 14.5}, "B2GP-PLYP-D3(BJ) against ωB97M-V": {"on_each_member's_sign": {"agree": 3, "disagree": 0}, "on_each_pair's_order": {"agree": 3, "disagree": 0}, "mean_difference": -0.0167, "mean_absolute_difference_as_percent_of_the_mean_size": 0.9, "mean_absolute_difference_in_changes_between_members_as_percent_of_their_mean_size": 9.9}, "CCSD(T) against ωB97M-V": {"on_each_member's_sign": {"agree": 3, "disagree": 0}, "on_each_pair's_order": {"agree": 3, "disagree": 0}, "mean_difference": 0.0333, "mean_absolute_difference_as_percent_of_the_mean_size": 0.6, "mean_absolute_difference_in_changes_between_members_as_percent_of_their_mean_size": 7.4}}}, {"quantity": "the threshold at 0 K of dissociative attachment, with the electron on what remains, in eV", "methods_and_checks": ["A threshold is the least energy that an electron has to bring for the parts at rest, with no barrier or resonance calculated, and a negative one means that the step gives out energy. Single points in PySCF, in a triple-zeta basis with diffuse functions (quadruple zeta for CCSD(T)), on ωB97X-D3(BJ) structures, with a shared spin–orbit shift and, unless the value is vertical, zero-point energy. A member may never have been made. Each ion has the lowest form that any start reached. Other isomers weren't searched for, and may lie lower. Thresholds of attachment aren't checked against measurements."], "members": [{"member": "e⁻ + RuH2Cl → RuHCl⁻ + H (X = H)", "note": "One start of RuH2Cl rearranged or fell apart, and ended 0.3 eV lower in the search's def2-SVP. The values are for the intact form.", "ωB97M-V": 0.21, "PBE0-D3(BJ)": 0.3, "r²SCAN-D4": 0.49, "B2GP-PLYP-D3(BJ)": 0.2, "CCSD(T)": 0.22}, {"member": "e⁻ + RuF2Cl → RuFCl⁻ + F (X = F)", "ωB97M-V": 0.99, "PBE0-D3(BJ)": 1.23, "r²SCAN-D4": 1.53, "B2GP-PLYP-D3(BJ)": 1.0, "CCSD(T)": 1.0}, {"member": "e⁻ + RuClBr2 → RuClBr⁻ + Br (X = Br)", "ωB97M-V": -1.07, "PBE0-D3(BJ)": -0.52, "r²SCAN-D4": -0.16, "B2GP-PLYP-D3(BJ)": -0.69, "CCSD(T)": -0.81}], "agreement": {"margin": 0.05, "all methods": {"on_each_member's_sign": {"agree": 3, "disagree": 0}, "on_each_pair's_order": {"agree": 3, "disagree": 0}}, "PBE0-D3(BJ) against ωB97M-V": {"on_each_member's_sign": {"agree": 3, "disagree": 0}, "on_each_pair's_order": {"agree": 3, "disagree": 0}, "mean_difference": 0.293, "mean_absolute_difference_as_percent_of_the_mean_size": 38.8, "mean_absolute_difference_in_changes_between_members_as_percent_of_their_mean_size": 22.3}, "r²SCAN-D4 against ωB97M-V": {"on_each_member's_sign": {"agree": 3, "disagree": 0}, "on_each_pair's_order": {"agree": 3, "disagree": 0}, "mean_difference": 0.577, "mean_absolute_difference_as_percent_of_the_mean_size": 76.2, "mean_absolute_difference_in_changes_between_members_as_percent_of_their_mean_size": 30.6}, "B2GP-PLYP-D3(BJ) against ωB97M-V": {"on_each_member's_sign": {"agree": 3, "disagree": 0}, "on_each_pair's_order": {"agree": 3, "disagree": 0}, "mean_difference": 0.127, "mean_absolute_difference_as_percent_of_the_mean_size": 17.6, "mean_absolute_difference_in_changes_between_members_as_percent_of_their_mean_size": 18.9}, "CCSD(T) against ωB97M-V": {"on_each_member's_sign": {"agree": 3, "disagree": 0}, "on_each_pair's_order": {"agree": 3, "disagree": 0}, "mean_difference": 0.0933, "mean_absolute_difference_as_percent_of_the_mean_size": 12.3, "mean_absolute_difference_in_changes_between_members_as_percent_of_their_mean_size": 12.1}}}]}